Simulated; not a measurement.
{"formula": "Ba3Pt2Ag3", "space_group": "Cmcm", "property": "Bader charges", "method": {"name": "r²SCAN, with Bader's analysis of the density", "program": "our DFT code", "known_error": "In our tests on over 100 crystals, our DFT code's and VASP's mean charges of an element differed by 0.01 e in the median, and by about 0.3 e at most, in perchlorates, where our DFT code's match a calculation with all the electrons."}, "notes": ["Sites are numbered by element in the order of the structure's list, and are given only where an element's atoms differ by 0.05 e or more.", "A Bader charge is not an oxidation state: in a salt it's usually smaller, and in an alloy it also counts how the atoms share the space.", "Our own script averages the atoms' charges, and gives any maximum of the density on a bond between two like atoms of a non-metal or metalloid to those atoms.", "Electrons between the atoms, as in an electride, count as an atom's unless the density has a maximum there.", "The values leave out spin–orbit coupling."], "values": {"mean_charges_e": {"Ba": 1.29, "Pt": -1.19, "Ag": -0.5}, "charges_of_unlike_sites_e": {"Ag1": -0.68, "Ag2": -0.41}, "mean_basin_volumes_Å3": {"Ba": 28.4, "Pt": 32.2, "Ag": 28.8}}, "structure": {"cell": {"a": 4.628, "b": 11.869, "c": 17.187}, "sites": [["Ba", "4c", 0, 0.0927, 0.25], ["Ba", "8f", 0, 0.3642, 0.0865], ["Pt", "8f", 0, 0.3372, 0.6181], ["Ag", "4c", 0, 0.7995, 0.25], ["Ag", "8f", 0, 0.0807, 0.056]], "relaxed_in": "r²SCAN", "starting_structure": "a calculated one from the Alexandria database"}, "ground_state": {"method": "r²SCAN", "program": "our DFT code", "energy_above_hull_meV_per_atom": 52, "magnetic_order": "none"}, "run_times": {"this_property": ["Our DFT code, r²SCAN single point with Bader charges (16 atoms, 216 k-points): 51 s on 16 vCPUs (Intel Xeon)."]}}